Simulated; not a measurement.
{"formula": "Sr3Al2P4", "space_group": "C2/c", "property": "Seebeck coefficient against doping and temperature", "of": {"carriers": "holes"}, "method": {"name": "Boltzmann equation at a constant relaxation time, on r²SCAN's bands with spin–orbit coupling", "program": "The DFT code and BoltzTraP2 26.3.1"}, "notes": ["BoltzTraP2 interpolated the bands from 188 k-points that symmetry leaves distinct, and misses further points near the edges by about 2 meV.", "Each mass is that of one parabolic band with as many holes and the same conductivity or Seebeck coefficient.", "The values without an axis are for grains of all orientations side by side. In so low a symmetry the axes are the conductivity's principal ones, which are found anew at each doping and temperature.", "While one sign of carrier conducts, the coefficient depends on how the relaxation time changes with energy, and not on its length. The second set of values has scattering in proportion to the density of states, which in doped crystals missed measurements by more, nearly always falling short, and sometimes had the wrong sign.", "The highest power factor is sought among the dopings of 10¹⁷ to 10²¹ per cm³ that give the coefficient the carriers' own sign, and leave the Fermi level within 0.5 eV of the gap.", "Doping only moves the Fermi level in the static crystal's bands, which is crude at 10²¹ per cm³. Phonon drag and polarons are left out, and whether the crystal can be so doped or so heated isn't calculated.", "The remaining notes are on the crystal's structure and ground state.", "The gap in r²SCAN is typically 20 to 30% too narrow, by our tests."], "caution": "Some of these results are doubtful; see the notes after them.", "structure": {"cell": {"a": 13.199, "b": 10.184, "c": 6.682, "beta": 91.21}, "sites": [["Sr", "4e", 0, 0.0983, 0.25], ["Sr", "8f", 0.1226, 0.3692, 0.5427], ["Al", "8f", 0.2051, 0.1231, 0.9197], ["P", "8f", 0.1186, 0.3225, 0.0237], ["P", "8f", 0.1608, 0.0789, 0.5789]], "relaxed_in": "r²SCAN", "starting_structure": "a calculated one from the Materials Project"}, "values": {"net_doping_per_cm3": [1e+18, 1e+19, 1e+20, 1e+21], "seebeck_coefficient_microvolt_per_K": {"300 K": [435, 243, 91, 13], "600 K": [534, 338, 159, 43], "900 K": [597, 399, 212, 76]}, "seebeck_coefficient_with_scattering_by_density_of_states_microvolt_per_K": {"300 K": [373, 185, 45, -21], "600 K": [466, 271, 95, -27], "900 K": [523, 326, 138, -12]}, "seebeck_coefficient_by_axis_microvolt_per_K": {"best conducting": {"300 K": [435, 243, 91, 17], "600 K": [534, 338, 159, 36], "900 K": [594, 396, 208, 60]}, "second": {"300 K": [438, 246, 93, -7], "600 K": [535, 339, 158, 47], "900 K": [598, 400, 213, 95]}, "third": {"300 K": [433, 242, 92, 7], "600 K": [538, 342, 166, 81], "900 K": [615, 418, 235, 130]}}, "conductivity_over_relaxation_time_1e18_per_ohm_m_s": {"300 K": [0.057, 0.55, 4.7, 22], "600 K": [0.047, 0.46, 4.1, 20], "900 K": [0.037, 0.37, 3.3, 18]}, "conductivity_over_relaxation_time_by_axis_1e18_per_ohm_m_s": {"best conducting": {"300 K": [0.12, 1.2, 10, 49], "600 K": [0.1, 1.0, 8.9, 44], "900 K": [0.079, 0.79, 7.1, 38]}, "second": {"300 K": [0.029, 0.29, 2.5, 9.6], "600 K": [0.025, 0.24, 2.2, 9.7], "900 K": [0.02, 0.19, 1.8, 9.5]}, "third": {"300 K": [0.018, 0.17, 1.5, 7.0], "600 K": [0.015, 0.14, 1.3, 7.6], "900 K": [0.012, 0.12, 1.1, 7.7]}}, "undoped_seebeck_coefficient_microvolt_per_K": {"900 K": 126}, "undoped_seebeck_coefficient_with_scattering_by_density_of_states_microvolt_per_K": {"900 K": 378}, "undoped_seebeck_coefficient_by_axis_microvolt_per_K": {"best conducting": {"900 K": 472}, "second": {"900 K": -296}, "third": {"900 K": -366}}, "undoped_conductivity_over_relaxation_time_1e18_per_ohm_m_s": {"900 K": 0.00022}, "undoped_conductivity_over_relaxation_time_by_axis_1e18_per_ohm_m_s": {"best conducting": {"900 K": 0.00037}, "second": {"900 K": 0.00017}, "third": {"900 K": 0.00011}}, "undoped_carriers_of_each_sign_per_cm3": {"900 K": 3300000000000000.0}, "fermi_level_below_the_valence_band_top_eV": {"300 K": [-0.07, 0.0, 0.1, 0.35], "600 K": [-0.19, -0.07, 0.07, 0.33], "900 K": [-0.35, -0.17, 0.02, 0.3]}, "conductivity_mass_in_electron_masses": {"300 K": [0.5, 0.51, 0.59, 1.3], "600 K": [0.6, 0.61, 0.68, 1.4], "900 K": [0.76, 0.77, 0.84, 1.5]}, "seebeck_mass_in_electron_masses": {"300 K": [0.64, 0.64, 0.7, 0.42], "600 K": [0.69, 0.69, 0.72, 0.72], "900 K": [0.74, 0.74, 0.76, 0.88]}, "highest_power_factor_over_relaxation_time_1e10_W_per_m_K2_s": {"300 K": 4.2, "600 K": 11, "900 K": 16}, "doping_at_that_power_factor_per_cm3": {"300 K": 4e+19, "600 K": 1e+20, "900 K": 2e+20}, "seebeck_coefficient_at_that_power_factor_microvolt_per_K": {"300 K": 136, "600 K": 152, "900 K": 162}, "gap_of_these_bands_eV": 1.63}, "ground_state": {"method": "r²SCAN", "program": "dft", "energy_above_hull_meV_per_atom": 0, "magnetic_order": "none"}, "notes_on_the_results": {"notes": ["The bands have a gap of 1.63 eV, against a gap of 1.63 eV without spin–orbit coupling.", "Within 0.3 eV of their top, the valence bands have maxima at Γ (one valley).", "The undoped values hang on the gap, and the coefficient above all on the assumption that electrons and holes have the same relaxation time. At 900 K they hold only for a perfect crystal, since a real one's defects can outnumber so few carriers. At 900 K the coefficient can be tens of μV/K off, since the sums count no state over 18 kT from the Fermi level. At 300 and 600 K the gap is too wide for the sums to give them.", "The remaining notes are on the crystal's structure and ground state.", "Learned potentials relaxed some other structures of this formula and put them higher, and DFT didn't calculate them, so one may still be lower."], "on_the_method": {"known_error": "In our only tests with gaps over 1 eV in r²SCAN, on three oxides and TiCoSb, whose gaps reach 2.2 eV, it fell short of all 14 measured coefficients, typically by a third."}}, "run_times": {"this_property": ["r²SCAN+SOC single point with band energies, 3 runs (18 atoms, 24 k-points): from 25 s (bands at 30 k-points) to 76 s (bands at 119 k-points) on 16 vCPUs (AMD EPYC), summing to 2.5 min.", "BoltzTraP2, band interpolation and Boltzmann transport (18 atoms, 14 bands, 188 irreducible k-points): 4 s on 4 vCPUs (AMD EPYC).", "BoltzTraP2, band interpolation and search for valleys (18 atoms, 14 bands, 188 irreducible k-points): 3 s on 4 vCPUs (AMD EPYC).", "Together these used 40 vCPU-minutes."]}}